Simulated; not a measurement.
{"material": "anatase TiO₂ with 1 Mg for Ti and 1 interstitial Mg in 8 formula units, in the lowest arrangement found, stress-free", "wanted": "its permittivity, soft modes and gap, as a capacitor's dielectric", "series": ["anatase TiO₂ with 1 Mg for Ti in 8 formula units, made neutral, in the lowest arrangement found, stress-free: what makes it neutral changes", "anatase TiO₂ with n times 1 Mg for Ti and 1 interstitial Mg, in the lowest arrangement found, stress-free: the share changes", "anatase TiO₂ with 1 M for Ti and 1 interstitial M in 8 formula units, in the lowest arrangement found, stress-free: M changes"], "method": "Plane-wave PAW DFT in VASP 6.6.1 (a patched build, r10), at 0 K and without spin, in a neutral periodic cell, Ti₇Mg₂O₁₆. It has a cutoff of 600 eV, mostly the GW potentials, a correction for Pulay stress, and 8 k-points, moved a quarter of a step off Γ. The learned potential PET-MAD relaxed all 4 distinct arrangements of the added and missing atoms. It then searched for distortions from 37 shaken starts, and PBEsol relaxed its lowest 2 minima and went on from the lowest. As the cell repeats, its added Mg atoms form endless rows of sites under 4 Å apart. Each functional relaxed the atoms and the lattice itself, and went on downhill wherever a vibration at Γ was unstable, alone or with a strain, whose stiffness was taken from the learned potential. So only distortions with this cell's period were tried. Force constants are by central differences: along all 72 directions in PBEsol, and along the soft and polar ones (13 in r²SCAN+rVV10 and 20 in the LDA) in the others, with PBEsol's between the rest. Optical permittivities and Born charges are by perturbation theory, which VASP doesn't have for meta-GGAs. So each permittivity that is labelled r²SCAN+rVV10 has that functional's structure and forces, but PBEsol's optical part and Born charges on that structure. For fields of 1 MV/cm, the atoms are relaxed at fixed strain under the field's forces on their zero-field Born charges, with the symmetry that the field leaves. Gaps are on a finer mesh through Γ. A hybrid's is for the r²SCAN+rVV10 structure, as PBEsol's gap there plus the hybrid's change from it on a coarse mesh. The dielectric-dependent hybrid is PBE0 with its share of exact exchange set to 1 over PBEsol's mean optical permittivity there.", "definitions": "Permittivities are relative and at fixed strain, for one domain with classical ions at 0 K, and have no part from moving walls, hopping defects or carriers. a, b and c are the conventional axes of the ideal anatase structure, as this cell deforms them. Where it shears them, values along a, b and c are along the three perpendicular directions that lie nearest to them. A mean is a third of the trace. A numerical range is for every force constant being 0.1 eV/Å² stiffer or softer, and a permittivity is given as over a value where a direction that carries a dipole is too flat to resolve. The permittivity between two fields is the change in electric displacement over the change in field, each applied to the relaxed cell. An axis's soft mode is the lowest transverse vibration that gives at least a tenth of the ions' permittivity along it, or else the one that gives most. Where several give about a tenth, a slight change in the forces can change which that is. A negative frequency is an imaginary one. A polar distortion is one that allows a polarisation which the ions on their ideal sites wouldn't, and may be only a dopant's off-centring. Shifts are from the nearest ideal sites, less the anions' mean shift. Their polarisation has no part from the electrons, and includes that of the atoms that move around a dopant or vacancy, which isn't ferroelectricity. Space groups hold within 0.012 Å, and coordinations are Hoppe's effective ones. A cell's framework is the bonds of the cations on Ti's sites, up to 1.3 times each one's mean length. The cell counts as its phase while it keeps most of the ideal framework's bonds, gains few others, and keeps roughly its shape, so it may be tilted, distorted, or rebuilt around a dopant.", "known_errors": ["Against measurements, where the first method is judged by marks that were set beforehand. In these checks alone, a cell with any polar distortion counts as having a 1/ε of 0, since none of the measured crystals is ferroelectric.", "1/ε of rutile, anatase, SnO₂ and GeO₂ at room temperature, in r²SCAN+rVV10, PBEsol and the LDA: 7 values are off by a mean 27%, 31% and 21%, or with signs −23%, −31% and −19% (mark 20%). That misses.", "1/ε of rutile, titanates and BaZrO₃ under 50 K, in r²SCAN+rVV10, PBEsol and the LDA: 6 values are off by a mean 32%, 49% and 31%, or with signs −27%, −49% and −2.7% (mark 20%). That misses.", "1/ε between undoped oxides or their axes, in r²SCAN+rVV10, PBEsol and the LDA: 20 changes are off by 23%, 24% and 26% of their mean size (mark 50%); the sign is right in 20, 20 and 20 of 20 (mark 80%). That passes. Scored again afterwards, with each polar cell's own permittivity: 20 changes are off by 24%, 26% and 26% of their mean size; the sign is right in 20, 19 and 20 of 20.", "1/ε with doping or alloying, in rutile, perovskites and MgO, where Al in rutile has only a sign, in r²SCAN+rVV10, PBEsol and the LDA: 7 changes are off by 132%, 122% and 136% of their mean size (mark 50%); the sign is right in 8, 5 and 7 of 10 (mark 80%). That misses. Scored again afterwards, with each polar cell's own permittivity: 7 changes are off by 62%, 72% and 63% of their mean size; the sign is right in 8, 6 and 7 of 10.", "SrTiO₃'s permittivity between ±1 MV/cm at room temperature, from a fit that is probably extrapolated, and which of two directions in rutile a field lowers more, in r²SCAN+rVV10, PBEsol and the LDA: 1 value is off by 39%, 54% and 17%, or with signs 39%, 54% and 17% (mark 30%); the sign is right in 1, 1 and 1 of 1 (mark 100%). That misses.", "Undoped oxides' soft modes at room temperature, in r²SCAN+rVV10, PBEsol and the LDA: 11 values are off by a mean 17%, 27% and 15%, or with signs −14%, −27% and −9% (mark 15%). That misses.", "Undoped oxides' lattice constants at room temperature, in r²SCAN+rVV10, PBEsol and the LDA: 12 values are off by a mean 0.2%, 0.3% and 1.2%, or with signs −0.2%, −0.3% and −1.2% (mark 0.5%). That passes.", "Undoped oxides' optical permittivity, which for the first method is PBEsol's on its structure, in r²SCAN+rVV10, PBEsol and the LDA: 7 values are off by a mean 15%, 16% and 15%, or with signs 15%, 16% and 15% (mark 10%). That misses.", "Undoped oxides' gaps, mostly optical ones, in HSE06, the dielectric-dependent hybrid, r²SCAN+rVV10, PBEsol and the LDA: 18 values are off by a mean 8%, 6%, 29%, 42% and 40%, or with signs −2.6%, 3.0%, −29%, −42% and −40% (mark 10%); 11 changes are off by 38%, 20%, 38%, 48% and 43% of their mean size (mark 50%); the sign is right in 10, 11, 10, 9 and 10 of 11 (mark 80%). That passes.", "A ferroelectric cell's permittivity is that of one frozen domain. So a dopant or strain that makes it more polar can lower it here, and yet raise it at room temperature, by bringing the Curie point nearer. No such permittivity has a check against measurements.", "A finer k-mesh moved a soft mode's force constant by up to 0.1 eV/Å² in rutile, anatase and SrTiO₃, which is about 3% of a permittivity of 100, and 30% of one of 1,000. Equivalent axes can differ by as much. Four cases were repeated whole on finer meshes, which moved their gaps by under 1%.", "In the first 63 repeats in Quantum ESPRESSO, with other potentials, PBEsol's 1/ε differed by a median 3%. Soft crystals differed more: KTaO₃'s permittivity was about 330 here and 2,500 there, and BaO's 109 and 75.", "A doped cell is one arrangement, and not an average over them. So the arrangement, and the cell's shape, can decide the sign of a change, and of a trend with the share.", "The learned potential slightly favours polar forms. Of the first 135 cells that were searched again from another seed, two ended lower, by 1 and 4 meV per formula unit. "], "doubts": ["Some of these results are doubtful; see the notes after them."], "static_permittivity_along_a_b_c": {"r²SCAN+rVV10": [44.5, 44.6, 29.5], "PBEsol": [47.0, 45.9, 31.4], "LDA": [45.8, 50.1, 27.5]}, "mean_static_permittivity": {"r²SCAN+rVV10": 39.5, "PBEsol": 41.5, "LDA": 41.1}, "principal_static_permittivities": {"r²SCAN+rVV10": [20.9, 37.6, 60.0], "PBEsol": [21.9, 39.3, 63.1], "LDA": [21.6, 42.3, 59.4]}, "optical_permittivity_along_a_b_c": {"PBEsol on the r²SCAN+rVV10 structure": [6.09, 5.79, 5.53], "PBEsol": [6.06, 5.73, 5.51], "LDA": [6.23, 5.94, 5.57]}, "along a (the most polarisable axis in PBEsol)": {"static_permittivity's_numerical_range": {"r²SCAN+rVV10": [43.8, 45.4], "PBEsol": [46.1, 48.1], "LDA": [45.1, 46.6]}, "permittivity_between_fields_of_±1_MV_per_cm": {"r²SCAN+rVV10": 44.8, "PBEsol": 47.0, "LDA": 46.9}, "polarisation_gained_in_each_field_uC_per_cm2": {"r²SCAN+rVV10": [3.83, 3.93], "PBEsol": [4.02, 4.13], "LDA": [4.24, 3.88]}, "energy_stored_in_each_field_J_per_cm3": {"r²SCAN+rVV10": [1.91, 1.97], "PBEsol": [2.0, 2.06], "LDA": [2.18, 1.92]}}, "soft_mode_along_a_b_c_per_cm": {"r²SCAN+rVV10": [144, 196, 144], "PBEsol": [138, 187, 361], "LDA": [238, 161, 375]}, "its_share_of_the_ions'_permittivity": {"r²SCAN+rVV10": [0.14, 0.25, 0.18], "PBEsol": [0.11, 0.35, 0.09], "LDA": [0.14, 0.15, 0.1]}, "the_cell's_lowest_and_highest_optical_vibration_per_cm": {"PBEsol": [83, 815]}, "gap_eV": {"r²SCAN+rVV10": 2.44, "PBEsol": 2.1, "LDA": 1.94, "HSE06": 3.59, "dielectric-dependent hybrid": 3.61}, "dielectric-dependent_hybrid's_share_of_exact_exchange": 0.172, "space_group": {"r²SCAN+rVV10": "P1, with a polar distortion", "PBEsol": "P1, with a polar distortion", "LDA": "P1, with a polar distortion"}, "a_b_c_A": {"r²SCAN+rVV10": [3.816, 3.919, 9.309], "PBEsol": [3.813, 3.923, 9.337], "LDA": [3.779, 3.874, 9.269]}, "angles_deg": {"r²SCAN+rVV10": [89.5, 89.8, 90.0], "PBEsol": [89.6, 89.9, 90.1], "LDA": [89.6, 89.8, 90.0]}, "volume_per_formula_unit_A3": {"r²SCAN+rVV10": 34.8, "PBEsol": 34.91, "LDA": 33.93}, "mean_polar_shift_of_Ti_along_a_b_c_A": {"r²SCAN+rVV10": [-0.023, 0.013, 0.011], "PBEsol": [-0.025, 0.014, 0.011], "LDA": [-0.021, 0.016, 0.012]}, "polarisation_of_the_ions'_shifts_by_formal_charges_uC_per_cm2": {"r²SCAN+rVV10": 8.4, "PBEsol": 8.6, "LDA": 8.9}, "what_explains_them_in_r²SCAN+rVV10": {"by_element": {"Ti": {"mean_bond_A": 1.945, "shortest_bond_A": 1.784, "coordination": 5.7, "largest_shift_A": 0.22, "mean_PBEsol_born_charge_along_a_b_c_e": [6.1, 5.75, 5.29]}, "Mg": {"mean_bond_A": 2.007, "shortest_bond_A": 1.945, "coordination": 5.4, "largest_shift_A": 0.51, "mean_PBEsol_born_charge_along_a_b_c_e": [2.13, 2.1, 2.4]}, "O": {"largest_shift_A": 0.16, "mean_PBEsol_born_charge_along_a_b_c_e": [-2.94, -2.78, -2.62]}}, "framework's_bonds": {"ideal": 48, "lost": 0, "new": 0}, "valence_edge": {"over_the_mean_potential_at_the_oxygen_cores_eV": 122.45, "elements'_shares": {"O": 0.96}}, "conduction_edge": {"over_the_mean_potential_at_the_oxygen_cores_eV": 124.88, "elements'_shares": {"Ti": 0.94, "O": 0.06}}}, "changes": {"from": "anatase TiO₂, stress-free", "1000 over the mean static permittivity": {"r²SCAN+rVV10": 4.3, "PBEsol": 4.8, "LDA": 1.9, "methods_agree_on_the_sign": "yes"}, "the permittivity between fields of ±1 MV/cm along the most polarisable axis": {"r²SCAN+rVV10": -12.5, "PBEsol": -15.6, "LDA": -6.2, "methods_agree_on_the_sign": "yes"}, "the gap, in eV": {"r²SCAN+rVV10": -0.11, "PBEsol": -0.04, "LDA": -0.17, "HSE06": -0.1, "dielectric-dependent hybrid": 0.11, "methods_agree_on_the_sign": "no"}}, "second_code": {"method": "PBEsol in Quantum ESPRESSO 7.5, with PseudoDojo's norm-conserving potentials at 100 Ry, on VASP's PBEsol structure and k-points. It has its own optical permittivity, Born charges and forces, with the ions free only along VASP's responses to fields. A negative inverse means that this structure is unstable there.", "1000_over_each_principal_static_permittivity": {"VASP": [15.8, 25.4, 45.6], "Quantum ESPRESSO": [16.4, 26.0, 45.9]}, "mean_optical_permittivity": {"VASP": 5.77, "Quantum ESPRESSO": 5.72}, "its_pressure_less_VASP's_GPa": -0.4}, "r²SCAN+rVV10_structure": {"cell_A": [[3.817, 3.92, 0.021], [3.815, -3.918, -0.009], [-0.016, -0.038, -9.308]], "fractional_positions": {"Ti": "0.9687 0.5022 0.4929; 0.4891 0.9699 0.4937; 0.2458 0.2681 0.2580; 0.0311 0.9776 0.0038; 0.7512 0.2493 0.7598; 0.7442 0.7726 0.2457; 0.5127 0.4872 0.0045", "Mg": "0.2512 0.7488 0.7559; 0.2510 0.2522 0.6978", "O": "0.9993 0.5000 0.2879; 0.9952 0.4916 0.7080; 0.0160 0.0258 0.7938; 0.4992 0.0037 0.2873; 0.2530 0.2520 0.0463; 0.2457 0.2479 0.4733; 0.5041 0.0089 0.7075; 0.0037 0.0017 0.2165; 0.2499 0.7458 0.5301; 0.2536 0.7502 0.9760; 0.4871 0.4758 0.7931; 0.7449 0.2543 0.5361; 0.7515 0.7533 0.0399; 0.7489 0.7539 0.4584; 0.7502 0.2551 0.9669; 0.5025 0.5020 0.2167"}}, "notes_on_the_results": {"doubts": ["In r²SCAN+rVV10, PBEsol and the LDA the cell is polar, so its permittivity may be a frozen ferroelectric's, and far from that at room temperature."]}, "run_times": ["a search with the learned potential PET-MAD (25 atoms): 134 s on 16 vCPUs (AMD EPYC).", "PBEsol permittivity and Born charges by perturbation theory in Quantum ESPRESSO (25 atoms): 2,741 s on 16 vCPUs (AMD EPYC).", "PBEsol forces on displaced atoms in Quantum ESPRESSO, 3 runs (25 atoms): 595 to 764 s each on 16 vCPUs (AMD EPYC)."]}